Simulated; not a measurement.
{"formula": "Y3GaS", "space_group": "Cmcm", "property": "surface energy and work function", "of": {"face": "(1 0 0)", "termination": "Y3GaS, with Y3GaS at 1.95 Å beneath it as cut"}, "method": {"name": "r²SCAN+rVV10 on a slab", "program": "dft", "known_error": "In our r²SCAN tests on four faces of Fe and Ni, work functions were 0.25 to 1.0 eV too low, and Fe's mean surface energy matched measurement; other magnets' are untested."}, "notes": ["The slab was started in the crystal's magnetic order, and no other was tried at the face.", "The surface stress is rough: in our test on one face of a metal, it went from 0.8 to 1.9 N/m with the mesh and the thickness.", "The cut breaks 9.4 Y–Ga (2.97 to 3.05 Å), 6.3 Y–S (2.73 Å) and 3.1 Y–Y (3.63 Å) bonds per nm², for the two new faces together.", "The slab is bare and stoichiometric. A learned potential (PET-OMat) chose its cut and starting positions, from which r²SCAN+rVV10 relaxed it. A reconstruction may have been missed, and no other thickness was tried."], "caution": "The crystal's structure or ground state is in some doubt; see the notes after the results.", "structure": {"cell": {"a": 3.901, "b": 12.74, "c": 9.992}, "sites": [["Y", "4c", 0, 0.0711, 0.25], ["Y", "8f", 0, 0.3589, 0.0641], ["Ga", "4c", 0, 0.7467, 0.25], ["S", "4a", 0, 0, 0]], "relaxed_in": "r²SCAN+rVV10", "starting_structure": "a guess, made by putting other elements into another crystal's structure, and relaxing or resizing it with learned potentials", "slab": {"atoms": 60, "thickness_A": 11.7, "surface_cell": {"a": 9.99, "b": 12.74, "gamma": 90.0}}}, "values": {"surface_energy_J_per_m2": 1.38, "work_function_eV": 3.14, "tensile_surface_stress_averaged_over_directions_N_per_m": 0.8, "outer_atoms_move_out_from_slab_middle_A": {"S": 0.12, "Y": -0.1, "Ga": -0.3}}, "ground_state": {"method": "r²SCAN+rVV10", "program": "dft", "energy_above_hull_meV_per_atom": 9, "magnetic_order": "ferromagnetic"}, "notes_on_the_results": {"notes": ["The remaining notes are on the crystal's structure and ground state.", "DFT often gives a metal weak moments that the real one lacks, so this one's may not be real."]}, "run_times": {"this_property": ["The learned potential PET-OMat, first guess at the structure, which DFT may not use (10 atoms): 14 s on 4 vCPUs (AMD EPYC).", "The learned potential PET-OMat, screening and relaxations of candidate slabs, 3 runs (at most 96 atoms): from 31 s (1 face) to 3.1 min (13 faces) on 16 vCPUs (AMD EPYC), summing to 4.2 min.", "r²SCAN+rVV10 relaxation in a fixed cell, 4 runs (spin-polarised, cell with vacuum): from 2.7 min (40 atoms, 30 k-points, 4 steps) to 5.3 min (40 atoms, 20 k-points, 6 steps) on 16 vCPUs, summing to 17 min.", "r²SCAN+rVV10 single point, 8 runs (spin-polarised): from 57 s (10 atoms, 1,372 k-points) to 5.4 min (60 atoms, 30 k-points, cell with vacuum) on 16 vCPUs, summing to 27 min.", "Together these used 13 vCPU-hours.", "These runs were for 4 cuts of its faces together."]}}